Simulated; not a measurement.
{"formula": "Ca2Au3Zn4Sn", "space_group": "P-4m2", "property": "Mössbauer parameters", "of": {"nucleus": "197Au"}, "method": {"name": "r²SCAN", "program": "dft", "known_error": "Those of linear gold(I) were 11 to 38% too small, and those of square-planar gold(III) up to 1.9 mm/s off, most of all where the measured one is near zero."}, "notes": ["Spin–orbit coupling is left out, which can move the gradients at and beside Au and Sn. In our tests it moved some heavy elements' by next to nothing, and Bi's in Bi₂Se₃ by over half.", "The line was fitted to shifts from −1.47 to +2.45 mm/s, so one outside that range may be further off."], "caution": "Some of these results are doubtful; see the notes after them.", "values": {"sites": {"Au1": {"isomer_shift_mm_per_s": null, "quadrupole_splitting_mm_per_s": -0.27}, "Au2": {"isomer_shift_mm_per_s": null, "quadrupole_splitting_mm_per_s": -1.4, "Vzz_1e21_V_per_m2": -13.2, "asymmetry": 0.12, "Vzz_axis": "along c (towards a neighbouring Zn)"}}}, "structure": {"cell": {"a": 4.269, "c": 11.227}, "sites": [["Ca", "2g", 0, 0.5, 0.2552], ["Au", "1a", 0, 0, 0], ["Au", "2g", 0, 0.5, 0.6323], ["Zn", "1c", 0.5, 0.5, 0.5], ["Zn", "1d", 0, 0, 0.5], ["Zn", "2g", 0, 0.5, 0.8546], ["Sn", "1b", 0.5, 0.5, 0]], "relaxed_in": "r²SCAN", "starting_structure": "a calculated one from the Alexandria database"}, "ground_state": {"method": "r²SCAN", "program": "dft", "energy_above_hull_meV_per_atom": 62, "magnetic_order": "none"}, "notes_on_the_results": {"notes": ["The parameters are for atoms at rest. Velocities are for the γ ray of 77.3 keV. The splitting has the sign of eQVzz, for the ground level's tabulated quadrupole moment Q of +547 mb (Stone, IAEA, INDC(NDS)-0833, 2021). A site's number counts its element's sites in the structure's order.", "At Au1 the isomer shift comes out as +2.97 mm/s.", "At Au1, a coarser mesh of k-points changes the quadrupole splitting by 0.08 mm/s.", "So its gradient, in 10²¹ V/m², isn't given as a value: Vzz = −2.56 along c and η = 0.", "At Au2 the isomer shift comes out as +5.29 mm/s.", "By Löwdin's projections in the DFT code, Au1's d orbitals hold 9.72 electrons, and dxy + dx²−y² − (dxz + dyz)/2 − dz² is −0.02, with z along the axis of Vzz; Au2's d orbitals hold 9.75 electrons, and dxy + dx²−y² − (dxz + dyz)/2 − dz² is +0.01, with z along the axis of Vzz. These counts move charge from anions to cations, so they compare only between sites with like neighbours, and to about 0.03 electron. A positive imbalance makes Vzz more positive, but uneven p orbitals, which aren't counted, often outweigh it.", "The isomer shift is against a source in Pt, from the density at the nucleus by a straight line that is fitted to the measured shifts of 12 sites. It misses those by nearly a fifth of their range, so the shift isn't given as a value."]}, "run_times": {"this_property": ["r²SCAN single point with electric field gradients (10 atoms, 1,960 k-points): 80 s on 4 vCPUs (Intel Xeon).", "r²SCAN single point with electric field gradients on a coarser k-mesh as a check (10 atoms, 968 k-points): 46 s on 4 vCPUs (Intel Xeon).", "r²SCAN single point (10 atoms, 384 k-points): 43 s on 4 vCPUs (AMD EPYC).", "Together these used 11 vCPU-minutes."]}}